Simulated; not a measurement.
{"film": "NiSi", "face": "NiSi(111)", "precursor": "Ni(acac)2", "co_reactants": ["SiH3Cl"], "abbreviations": {"Hacac": "acetylacetone (enol), C5H8O2", "acac": "acetylacetonate, C5H7O2"}, "about": "A calculated cycle of thermal atomic layer deposition (ALD), in growth on one face of the film itself, so it says nothing of nucleation on another material. Its values are calculated, and use a measurement only where they say so. The precursor and the process may never have been tried, and volatility wasn't calculated. * marks an adsorbed species, (g) a gas and (s) a solid. Formulas show which atoms are joined, and no multiple bonds.", "caveat": "In rev-vdW-DF2's tests of this slab with Cl, CO and an adatom, a finer k-mesh than the energies' moved an energy of adsorption by up to 0.01 eV (0.8%), a wider cell (where the site was the same) by 0.009 eV (0.7%), and more held layers by 0.03 eV (2.3%), where the percentages are of those energies' mean size.", "series": ["Thermal ALD on NiSi(111) with SiH3Cl, in which the metal's precursor changes", "Thermal ALD on NiSi(111) from Ni(acac)2, in which the co-reactant changes", "Thermal ALD from Ni(acac)2 and SiH3Cl, in which the film or its face changes"], "conditions": "Ni(acac)2 at 10 Pa for 2 s, then SiH3Cl at 100 Pa for 10 s, each followed by 5 s in vacuum.", "method": {"slab": "The slab was cut from the crystal at rev-vdW-DF2's lattice (a = 5.156, b = 3.364, c = 5.600 Å), and is 8.2 Å thick, with its lowest 57% of atoms held and Ni and Si outermost. In rev-vdW-DF2 it had the lowest surface energy, by only 1 to 3%, of 39 endings of 9 low-index faces that aren't polar, each in its smallest cell, at chemical potentials midway between those of the film's equilibria with its two neighbouring solids.", "dft": "Plane-wave PAW DFT in our DFT code. Each adsorbed fragment and each step was calculated alone on a slab about 11 to 14 Å wide. Learned potentials proposed poses and paths, and rev-vdW-DF2 gave the structures and the adsorbates' harmonic vibrations. r²SCAN+rVV10, optB88-vdW and RPBE are single points on those. optB88-vdW is close kin to rev-vdW-DF2, so their agreement shows little. RPBE has no dispersion, and can leave a molecule unbound on those structures, which acts as a false barrier to its landing, so its kinetics means little for bulky precursors.", "network": "The steps were listed by rule: the loss of each ligand, the scissions of small fragments, chosen transfers of H and of ligands, and the ways to volatile products. A step outside that list may be faster. A metal complex or silane that any of our cycles doses is taken only in the pose in which it lands, even where a step makes it on the face. Some have a form that is lower by 0.2 to about 2 eV, so such a step can be far too slow. A larger ligand breaks down only by the one or two routes that a rough search with the learned potential PET-MAD found easiest, and takes H in one order. That choice matters: for one Ru precursor, adding other cycles' carbon fragments cut the growth 7 to 600 times, and the precursor's own deposition thousands of times.", "rates": "Harmonic transition-state theory, on the adsorbates' own modes less a saddle's lowest, with those under 50 cm⁻¹ raised to that, and ideal gases with their full entropy. There's no tunnelling, and equivalent paths count once. Diffusion and a molecule's landing in its adsorbed state are assumed to have no barrier. An atom joins or leaves a solid, with no barrier, as a bare adatom. On a flat face a lone one usually lies well above the solid, so the last ligand may leave more easily at a real step or island. A metal atom can also do so with one of the face's O, as at a kink, and in a further run with one halogen. Either can give etching, which may or may not be real. Where DFT's layers of a compound film's own elements, or of Al or Zn, gather into islands, atoms also pass straight between those and the solids, which can speed etching as well as growth, though a step's values are a lone adatom's. Other atoms first have to leave theirs.", "simulation": "Our own mean-field rate equations, with 15 sites a nm² and nothing fitted to measurements, ran from the clean face for up to 100 cycles. Residues can go on building up for thousands, so even a growth that isn't marked as still changing may later fall, or stop. By-products never return, one with a metal, Si or B but no C or H leaves no faster than its vapour pressure in that functional allows (where it isn't also a reactant, and the calculated solids and 100 Pa of O2 can make it up; RPBE's is often many powers of ten above the others', and can give false etching), and the face keeps its structure. In a cycle, residues stay on top and block the face, and a solid that their chemical potentials favour is only noted. The precursor was also run by itself, on the steps that all its cycles on this face share, and once more with its metal's carbides, nitrides, oxides and phosphides free to grow and one atomic layer of the film within reach. Any carbon of its own can also become graphite, with no barrier, in a third such run, and in no other. In those three its own O, and its N except on a nitride, are crowded as its other fragments are. No other solid has a surface of its own, so the model can miss the growth of an oxide that ends a real window. The cycles ended sooner only where they repeated exactly, or were very slow to integrate. Any others are marked as still changing if their deposit varied by over 5% plus 0.005 atoms a nm² in the last 30, unless they swing. A swing's mean can depend on the time steps. The metal and each calculated compound of the film's two elements can grow, with no barrier to nucleation or to mixing, though a bare metal atom reaches a compound only through its pure solid, and one atomic layer of the earlier film can react in each cycle, or in the whole of a reactant's run by itself. Many windows rest on that depth. Si or B that nothing takes up stays adsorbed, so its dose limits itself by assumption. Bare foreign adatoms that are under 1e-20 a site name no solid, unless the face also holds islands of them, or bare carbon chains.", "crowding": "A fragment's binding weakens as in DFT's layers of it, or of one with the same two or more atoms other than H, and steeply beyond the densest, which a small cell can make too sharp for a large ligand. Any other, and NH3, is raised by the layer's spreading pressure times its van der Waals footprint, and if it's volatile by at most its binding. Any attraction in DFT's layers is left out, unless single atoms gather into islands. A gas with a calculated vapour pressure counts as volatile above 1e-4 Pa, a sharp switch that can itself start or stop the growth. Only this cycle's own layers lend their curves, so another cycle on this face may crowd the same fragment differently. A molecule that may lie on top of the layer takes almost no room, so one that evaporates slowly can pile up past a layer. A metal complex's saddle is raised as its reactants are, and any other by the mean of its two sides. There are no hydrogen bonds between unlike species, so NH3 and H2O are hindered too much. In 5678 of our rev-vdW-DF2 calculations of a fragment or a saddle in a layer of another, made after this rule was chosen, the mean rise was 0.52 eV, and 0.80 eV by this rule, whose mean error was 0.50 eV (77% of the rises' mean size). 40% of those layers were of O, CO, Cl or F, and 75% on pure metals. A full layer can jam, since a step's products need their whole size in it, which can give a false lack of growth. Growth can be very sensitive to those sizes: making one residue 7% smaller cut one cycle's a hundredfold, and giving fragments that differ only in H their own sizes, in place of one, moved some onsets by over 200 K, in several functionals alike. The model also assumes that H crowds only H, that bare metal atoms crowd only each other, that a co-reactant's own O, N, halogen, Si, B, Al or Zn species crowd only each other (but for O beside a halide or oxide precursor), and that all the rest crowd each other. In DFT's layers those groups do crowd each other. The assumption stands in for a real layer's defects and for reactions on top of it, so the groups' amounts can add up to more than a real face holds. One further run has a single group. Where a layer was calculated in two cells, and its lone fragment binds more strongly in the wider one than in the narrower, that gain is left out, as is any smaller repulsion."}, "checks_against_measurements": ["This model missed our pass mark against published processes (70% of each outcome right, and temperatures within 50 K, better than guessing their median and 75% in order). So did an earlier version, whose cases guided its changes. It ran at its own doses, on flat faces, and is fitted to no case, but wasn't built blind to any. Growth counted, self-limited or not, at any temperature that the paper tried, unless one foreign solid stayed favoured. The figures are rev-vdW-DF2's. Its new cases are too few for a pass. Of 6 processes that grew the metal, it grew it in 3, but all of those are just old cases with one more dose. In 6 that grew an oxide or a nitride, it grew no metal, but nothing else either. For 7 precursors, its temperatures of decomposition were a mean 219 K from the published ones (42% of the absolute temperature; +162 K with its sign), or 120 K (23%; +40 K) if their carbon can become graphite, against 85 K for guessing their median. Many of the published ones are only upper bounds, and one is disputed. On the old cases, which are no test of the changes, it grew the metal in 19 of the 24 that did (RPBE in 4, and rev-vdW-DF2 in 2 if every adsorbate crowds every other), and wrongly in 3 of the 11 that didn't. It was off by 78 K (16%; +58 K) in 18 lowest reported temperatures of growth, against 47 K for guessing, and by 267 K (50%; +255 K) in 8 of decomposition, or 126 K (24%; +37 K) with graphite, against 86 K. Temperatures outside 50 to 650 °C count as those ends, and without graphite 9 of the 15 precursors didn't decompose below 650 °C. Most of the processes that grew the metal burn the ligands of Ru, Rh or Ir, and none confirms the model's growth from a chloride, or of a silicide or an aluminide.", "Against the tabulated enthalpies of 26 whole reactions of 12 precursors (halides, carbonyls and RuO₄), for each molecule of precursor, the mean absolute error was 1.57 eV (47% of the mean size) in rev-vdW-DF2, 1.59 (47%) in r²SCAN+rVV10, 1.94 (57%) in optB88-vdW and 1.76 (52%) in RPBE. Every one was too far uphill in every method, so the methods' spread doesn't show this error. VASP repeated three of them in all but RPBE, and was a further 0.05 to 0.36 eV uphill (2% to 13% of the error). In rev-vdW-DF2, 93 differences between them of over 0.3 eV (5.1 on average) were 15% off, and 95% had the right sign. So rev-vdW-DF2 missed our pass mark (0.5 eV and 15%). For 3 that burn two precursors' ligands, the mean absolute error was 5.53 eV (8.9% of the mean size) in rev-vdW-DF2, 4.46 (7.1%) in r²SCAN+rVV10, 5.67 (9.1%) in optB88-vdW and 4.88 (7.8%) in RPBE. So rev-vdW-DF2 missed our pass mark (the same).", "Against 15 barriers of small molecules on Ru, Rh, Ir and NiAl, derived from measurements (three are those of functionals that match molecular beams, one of them RPBE), the mean absolute error was 0.41 eV (46% of the mean size) in rev-vdW-DF2, 0.50 (55%) in r²SCAN+rVV10, 0.35 (39%) in optB88-vdW and 0.16 (18%) in RPBE. On average rev-vdW-DF2 put the 7 from the gas 0.56 eV (77%) too low, the 5 splittings on the surface 0.29 eV (31%) too low and the 3 recombinations 0.28 eV (22%) too high. In rev-vdW-DF2, 29 differences between them of over 0.2 eV (0.87 on average) were 58% off, and 86% had the right sign. So rev-vdW-DF2 missed our pass mark (0.2 eV and 25%, with differences under 50% off and 85% right in sign). RPBE met it. Trends between faces are barely tested. No measured case had a halogen, a precursor or a large ligand, or was on Mo or a silicide.", "Against 9 binding energies of H, O and small molecules on Ru, Rh and Ir, derived from measurements, the mean absolute error was 0.33 eV (29% of the mean size) in rev-vdW-DF2, 0.49 (43%) in r²SCAN+rVV10, 0.33 (29%) in optB88-vdW and 0.29 (25%) in RPBE. In rev-vdW-DF2, all of them were too strong. RPBE's error is mostly that of NH₃ and two alkanes, which it binds too weakly or not at all. In rev-vdW-DF2, 7 differences between them of over 0.2 eV (0.61 on average) were 25% off, and 100% had the right sign. So rev-vdW-DF2 missed our pass mark (0.2 eV and 25%, with differences under 50% off and 85% right in sign). Trends between faces are barely tested. No measured case had a halogen, a precursor or a large ligand, or was on Mo or a compound."], "this_network": {"fragments": 93, "steps": {"with a saddle": 129, "with no saddle on their lowest proposed path": 1, "with an estimated top": 2, "dropped, since a fragment of theirs falls apart by itself": 1}, "layers": 17}, "how_steps_are_given": "Each functional's list is the reaction energy and the barrier (electronic, in eV), and log10 of the rate constant per second at 200, 300 and 400 °C. All are for the bare face, and count from reactants that lie apart, so crowding changes them. A rate is the constant times each reactant's coverage, and a landing's is for one site at its dose's pressure. The bonds and the prefactor are rev-vdW-DF2's, and the prefactor goes with the electronic barrier at 300 °C. The lists of fastest steps rank only scissions, chosen transfers and desorption, and not additions or most other reverse steps, which may be faster.", "cycle": {"simulation": "rev-vdW-DF2's at 550 °C", "outcome": "self-limited growth, off the film's composition, with solid C favoured", "its last cycle's balance for each Ni atom, to two figures, without traces but with side reactions, which an endless supply of gas can make huge": "Ni(acac)2(g) + 4 SiH3Cl(g) → NiSi2(s) + 0.057 CH2CCHCCH(g) + 0.61 CH3CCH(g) + 2 SiCl2(g) + 1.9 C2H2(g) + 4 CO(g) + 9.7 H2(g)", "route": "One closed route along that cycle's net flows, for one unit of NiSi2. Others run beside it, so its net reaction needn't be the balance.", "net": {"reaction": "Ni(acac)2(g) + 4 SiH3Cl(g) → NiSi2(s) + 2 SiCl2(g) + 3 C2H2(g) + 4 CO(g) + 10 H2(g)", "electronic energy, and free energy at 200, 300 and 400 °C with each gas at 1 bar, in eV": {"rev-vdW-DF2": [14.56, 3.65, 1.73, -0.21], "r²SCAN+rVV10": [16.5, 5.59, 3.67, 1.73], "optB88-vdW": [14.56, 3.65, 1.73, -0.21], "RPBE": [13.24, 2.32, 0.4, -1.53]}, "agreement": "The functionals agree on the sign at 300 °C, where they differ by up to 3.27 eV, or 174% of its mean size.", "by_other_methods": {"about": "Enthalpy at 298 K, partly from measurement. The gases and the solid's free atoms are in each method, in Gaussians, with rev-vdW-DF2's vibrations. The atoms condense by their elements' measured enthalpies of sublimation (CRC Handbook, 2000), and a compound forms from its elements in rev-vdW-DF2. It has no spin–orbit coupling, whose lowering of a heavy atom would put deposition further downhill. No rate or simulation uses it. Against the tabulated enthalpies of 12 reductions of gaseous halides and oxides by H₂, the mean absolute error was 0.46 eV (20% of the mean size) in ωB97M-V, 0.55 (23%) in ωB97M(2) and 0.35 (15%) in CCSD(T). So ωB97M-V missed our pass mark (0.5 eV and 15%). On the 26 reactions by which the slabs' methods were checked, the mean absolute error was 0.72 eV (21% of the mean size) in ωB97M-V, 0.85 (25%) in ωB97M(2) and 0.32 (9.4%) in CCSD(T). On the 3 that burn ligands, the mean absolute error was 1.68 eV (2.7% of the mean size) in ωB97M-V, 1.68 (2.7%) in ωB97M(2) and 0.32 (2.1%) in CCSD(T) (on the 1 that gave a value). No scored case had Rh or Ir. The double hybrid ωB97M(2) can break down on Ni and Co complexes: it gives 4.0 eV for Ni(CO)4 → Ni + 4 CO, over twice CCSD(T)'s 1.9. No scored case had Co.", "enthalpy_at_25_°C_eV": {"CCSD(T)": 11.56, "ωB97M-V": 11.91, "ωB97M(2)": 12.4}}}, "doses": [{"dose": "Ni(acac)2", "sum": "Ni(acac)2(g) + 2 Si* → NiSi2(s) + 3 C2H2(g) + 4 CO(g) + 4 H2(g)", "steps": [{"step": "Ni(acac)2(g) → Ni(acac)2*", "rev-vdW-DF2": [-2.47, 0.0, 3.7, 3.7, 3.6], "r²SCAN+rVV10": [-2.86, 0.0, 3.7, 3.7, 3.6], "optB88-vdW": [-2.65, 0.0, 3.7, 3.7, 3.6], "RPBE": [-0.01, 0.0, -3.5, -3.4, -3.3]}, {"step": "Ni(acac)2* → Ni(acac)* + acac*", "note": "Its top is the highest of several saddles.", "rev-vdW-DF2": [-2.69, 0.05, 11.9, 12.0, 12.0], "r²SCAN+rVV10": [-2.8, 0.0, 13.0, 13.1, 13.1], "optB88-vdW": [-2.44, 0.07, 11.7, 11.8, 11.9], "RPBE": [-2.45, 0.22, 10.1, 10.5, 10.8], "bonds_at_the_saddle": "Ni–O 1.95 Å", "log10_prefactor": 12.4}, {"step": "Ni(acac)* → Ni* + acac*", "note": "Its lowest proposed path had no saddle. Any further barrier is the height of a pose on that path over the lowest one.", "rev-vdW-DF2": [-0.37, 0.15, 11.6, 11.9, 12.2], "r²SCAN+rVV10": [-0.41, 0.16, 11.5, 11.9, 12.2], "optB88-vdW": [-0.39, 0.12, 11.9, 12.2, 12.5], "RPBE": [-0.25, 0.08, 12.4, 12.6, 12.8], "log10_prefactor": 13.3}, {"step": "acac* → CH3C(CH)O* + CH3CO*", "times": "2", "rev-vdW-DF2": [-0.45, 0.75, 5.6, 6.9, 7.9], "r²SCAN+rVV10": [-0.6, 0.79, 5.2, 6.6, 7.6], "optB88-vdW": [-0.43, 0.69, 6.3, 7.5, 8.4], "RPBE": [-0.65, 0.6, 7.2, 8.3, 9.0], "bonds_at_the_saddle": "C–C 2.30 Å", "log10_prefactor": 13.6}, {"step": "CH3C(CH)O* → CH3CCH* + O*", "times": "2", "rev-vdW-DF2": [-0.78, 1.05, 1.4, 3.2, 4.6], "r²SCAN+rVV10": [-0.9, 1.19, -0.2, 2.0, 3.5], "optB88-vdW": [-0.8, 1.04, 1.4, 3.3, 4.6], "RPBE": [-0.68, 1.28, -1.1, 1.2, 2.8], "bonds_at_the_saddle": "C–O 1.81 Å", "log10_prefactor": 12.5}, {"step": "CH3CCH* → CH2CCH* + H*", "times": "2", "rev-vdW-DF2": [0.01, 1.2, 1.1, 3.1, 4.5], "r²SCAN+rVV10": [-0.07, 1.2, 1.1, 3.1, 4.5], "optB88-vdW": [0.02, 1.3, 0.1, 2.2, 3.8], "RPBE": [0.16, 1.39, -0.9, 1.4, 3.1], "bonds_at_the_saddle": "C–H 1.62 Å", "log10_prefactor": 13.6}, {"step": "CH2CCH* → CHCCH* + H*", "times": "2", "rev-vdW-DF2": [-0.11, 1.24, 1.3, 3.3, 4.7], "r²SCAN+rVV10": [-0.23, 1.22, 1.5, 3.5, 4.9], "optB88-vdW": [-0.09, 1.28, 0.8, 2.9, 4.4], "RPBE": [0.05, 1.37, -0.1, 2.2, 3.8], "bonds_at_the_saddle": "C–H 1.67 Å", "log10_prefactor": 14.2}, {"step": "CH3CO* → CH3C* + O*", "times": "2", "rev-vdW-DF2": [-0.76, 0.59, 7.1, 8.1, 8.9], "r²SCAN+rVV10": [-0.85, 0.6, 6.9, 8.0, 8.7], "optB88-vdW": [-0.78, 0.57, 7.3, 8.3, 9.0], "RPBE": [-0.65, 0.79, 5.0, 6.4, 7.4], "bonds_at_the_saddle": "C–O 1.98 Å", "log10_prefactor": 13.3}, {"step": "CHCCH* → CHC* + CH*", "times": "2", "rev-vdW-DF2": [0.71, 1.85, -6.0, -2.7, -0.3], "r²SCAN+rVV10": [0.72, 1.88, -6.3, -2.9, -0.5], "optB88-vdW": [0.69, 1.88, -6.3, -2.9, -0.5], "RPBE": [0.68, 2.02, -7.8, -4.1, -1.5], "bonds_at_the_saddle": "C–C 2.10 Å", "log10_prefactor": 13.6}, {"step": "CH3C* → CH2C* + H*", "times": "2", "rev-vdW-DF2": [-0.26, 0.89, 4.4, 5.8, 6.8], "r²SCAN+rVV10": [-0.45, 0.83, 5.0, 6.3, 7.2], "optB88-vdW": [-0.26, 0.9, 4.2, 5.6, 6.7], "RPBE": [-0.15, 1.04, 2.7, 4.4, 5.6], "bonds_at_the_saddle": "C–H 1.59 Å", "log10_prefactor": 13.6}, {"step": "CH2C* → CHC* + H*", "times": "2", "rev-vdW-DF2": [0.51, 1.58, -1.6, 1.1, 3.0], "r²SCAN+rVV10": [0.53, 1.68, -2.6, 0.2, 2.2], "optB88-vdW": [0.51, 1.59, -1.7, 1.0, 2.9], "RPBE": [0.53, 1.65, -2.3, 0.5, 2.4], "bonds_at_the_saddle": "C–H 1.90 Å", "log10_prefactor": 15.0}, {"step": "CHC* → C2* + H*", "rev-vdW-DF2": [-0.03, 0.98, 4.4, 6.0, 7.2], "r²SCAN+rVV10": [-0.16, 0.91, 5.1, 6.6, 7.7], "optB88-vdW": [-0.06, 1.01, 4.1, 5.7, 6.9], "RPBE": [0.04, 1.13, 2.8, 4.7, 6.0], "bonds_at_the_saddle": "C–H 1.85 Å", "log10_prefactor": 14.6}, {"step": "C2* → 2 C*", "rev-vdW-DF2": [0.35, 1.96, -7.2, -3.6, -1.1], "r²SCAN+rVV10": [0.06, 2.13, -9.0, -5.1, -2.3], "optB88-vdW": [0.35, 1.92, -6.8, -3.3, -0.8], "RPBE": [0.31, 1.99, -7.5, -3.8, -1.3], "bonds_at_the_saddle": "C–C 2.45 Å", "log10_prefactor": 13.6}, {"step": "CH* → C* + H*", "times": "2", "rev-vdW-DF2": [0.42, 1.76, -4.0, -1.0, 1.2], "r²SCAN+rVV10": [0.24, 1.87, -5.2, -1.9, 0.4], "optB88-vdW": [0.39, 1.78, -4.2, -1.2, 1.0], "RPBE": [0.43, 1.78, -4.2, -1.2, 1.0], "bonds_at_the_saddle": "C–H 1.73 Å", "log10_prefactor": 14.5}, {"step": "CHC* + H* → C2H2*", "times": "3", "rev-vdW-DF2": [-0.7, 1.15, 1.6, 3.6, 5.1], "r²SCAN+rVV10": [-0.73, 1.25, 0.6, 2.8, 4.4], "optB88-vdW": [-0.7, 1.21, 1.0, 3.2, 4.7], "RPBE": [-0.82, 1.25, 0.6, 2.8, 4.3], "bonds_at_the_saddle": "C–H 1.88 Å", "log10_prefactor": 13.8}, {"step": "C2H2* → C2H2(g)", "times": "3", "rev-vdW-DF2": [2.81, 2.81, -11.8, -6.8, -3.2], "r²SCAN+rVV10": [3.17, 3.17, -15.7, -9.9, -5.9], "optB88-vdW": [2.72, 2.72, -10.8, -5.9, -2.5], "RPBE": [2.24, 2.24, -5.7, -1.7, 1.1], "log10_prefactor": 18.0}, {"step": "C* + O* → CO*", "times": "4", "rev-vdW-DF2": [1.06, 2.01, -8.1, -4.3, -1.7], "r²SCAN+rVV10": [1.48, 2.35, -11.7, -7.3, -4.3], "optB88-vdW": [1.08, 2.03, -8.2, -4.5, -1.8], "RPBE": [0.68, 2.07, -8.6, -4.8, -2.1], "bonds_at_the_saddle": "C–O 2.00 Å", "log10_prefactor": 13.4}, {"step": "CO* → CO(g)", "times": "4", "rev-vdW-DF2": [1.01, 1.01, 5.8, 7.6, 8.7], "r²SCAN+rVV10": [1.08, 1.08, 5.2, 7.0, 8.3], "optB88-vdW": [0.98, 0.98, 6.2, 7.8, 9.0], "RPBE": [0.68, 0.68, 9.4, 10.5, 11.2], "log10_prefactor": 16.5}, {"step": "2 H* → H2*", "times": "4", "rev-vdW-DF2": [1.15, 1.33, -0.4, 2.0, 3.7], "r²SCAN+rVV10": [1.43, 1.52, -2.3, 0.4, 2.3], "optB88-vdW": [1.15, 1.39, -1.0, 1.5, 3.2], "RPBE": [1.08, 1.35, -0.6, 1.8, 3.5], "bonds_at_the_saddle": "H–H 0.88 Å", "log10_prefactor": 13.7}, {"step": "H2* → H2(g)", "times": "4", "rev-vdW-DF2": [0.07, 0.07, 10.9, 10.9, 10.8], "r²SCAN+rVV10": [0.06, 0.06, 11.0, 11.0, 10.9], "optB88-vdW": [0.08, 0.08, 10.7, 10.7, 10.7], "RPBE": [-0.02, 0.0, 11.8, 11.6, 11.4], "log10_prefactor": 11.5}, {"step": "Ni* → Ni(s)", "reaction_energy_eV": {"rev-vdW-DF2": 0.51, "r²SCAN+rVV10": 0.51, "optB88-vdW": 0.49, "RPBE": 0.59}}, {"step": "1/2 Ni(s) + Si* → 1/2 NiSi2(s)", "times": "2", "reaction_energy_eV": {"rev-vdW-DF2": -0.02, "r²SCAN+rVV10": 0.07, "optB88-vdW": -0.04, "RPBE": 0.0}}]}, {"dose": "SiH3Cl", "sum": "4 SiH3Cl(g) → 2 SiCl2(g) + 6 H2(g) + 2 Si*", "steps": [{"step": "SiH3Cl(g) → SiH3Cl*", "times": "4", "rev-vdW-DF2": [-0.35, 0.0, 5.0, 5.0, 4.9], "r²SCAN+rVV10": [-0.37, 0.0, 5.0, 5.0, 4.9], "optB88-vdW": [-0.41, 0.0, 5.0, 5.0, 4.9], "RPBE": [0.18, 0.18, 0.7, 1.3, 1.7]}, {"step": "SiH3Cl* → SiH2Cl* + H*", "times": "4", "rev-vdW-DF2": [-1.26, 0.17, 9.8, 10.1, 10.3], "r²SCAN+rVV10": [-1.47, 0.14, 10.2, 10.4, 10.6], "optB88-vdW": [-1.24, 0.22, 9.2, 9.6, 9.9], "RPBE": [-1.21, 0.27, 8.8, 9.3, 9.6], "bonds_at_the_saddle": "Si–H 1.50 Å", "log10_prefactor": 11.6}, {"step": "SiH2Cl* → SiHCl* + H*", "times": "4", "rev-vdW-DF2": [-0.5, 0.47, 8.2, 9.0, 9.5], "r²SCAN+rVV10": [-0.61, 0.36, 9.3, 9.9, 10.3], "optB88-vdW": [-0.44, 0.6, 6.7, 7.8, 8.5], "RPBE": [-0.53, 0.51, 7.7, 8.6, 9.2], "bonds_at_the_saddle": "Si–H 2.12 Å", "log10_prefactor": 13.1}, {"step": "SiHCl* → SiCl* + H*", "times": "4", "rev-vdW-DF2": [-0.83, 0.28, 9.7, 10.2, 10.5], "r²SCAN+rVV10": [-1.05, 0.26, 9.9, 10.3, 10.7], "optB88-vdW": [-0.73, 0.32, 9.2, 9.8, 10.2], "RPBE": [-0.76, 0.37, 8.7, 9.4, 9.8], "bonds_at_the_saddle": "Si–H 1.50 Å", "log10_prefactor": 12.6}, {"step": "SiCl* → Cl* + Si*", "times": "2", "rev-vdW-DF2": [-0.37, 0.65, 5.4, 6.6, 7.4], "r²SCAN+rVV10": [-0.43, 0.63, 5.6, 6.8, 7.6], "optB88-vdW": [-0.37, 0.72, 4.6, 5.9, 6.9], "RPBE": [-0.32, 0.76, 4.2, 5.6, 6.6], "bonds_at_the_saddle": "Si–Cl 2.78 Å", "log10_prefactor": 12.3}, {"step": "SiCl* + Cl* → SiCl2*", "times": "2", "rev-vdW-DF2": [0.84, 1.19, -0.3, 1.9, 3.4], "r²SCAN+rVV10": [1.06, 1.4, -2.5, 0.1, 1.9], "optB88-vdW": [0.74, 1.2, -0.4, 1.8, 3.4], "RPBE": [0.78, 1.32, -1.7, 0.7, 2.4], "bonds_at_the_saddle": "Cl–Si 2.42 Å", "log10_prefactor": 12.3}, {"step": "SiCl2* → SiCl2(g)", "times": "2", "rev-vdW-DF2": [2.4, 2.4, -7.6, -3.3, -0.4], "r²SCAN+rVV10": [2.8, 2.8, -11.8, -6.9, -3.4], "optB88-vdW": [2.39, 2.39, -7.5, -3.3, -0.3], "RPBE": [1.79, 1.79, -1.1, 2.0, 4.2], "log10_prefactor": 17.7}, {"step": "2 H* → H2*", "times": "6", "values": "as above"}, {"step": "H2* → H2(g)", "times": "6", "values": "as above"}]}]}, "competing_reactions": {"fastest_steps_of_each_reactant_and_ligand": {"Ni(acac)2*": [{"step": "Ni(acac)2* → Ni(acac)* + acac*", "values": "as above"}, {"step": "Ni(acac)2* → Ni(CH3C(O)CHC(CH2)O)(acac)* + H*", "note": "Its top is the highest of several saddles.", "rev-vdW-DF2": [-1.86, 0.47, 9.0, 9.6, 10.0], "r²SCAN+rVV10": [-2.04, 0.49, 8.8, 9.4, 9.8], "optB88-vdW": [-1.75, 0.64, 7.1, 8.0, 8.6], "RPBE": [-1.66, 0.74, 6.0, 7.1, 7.9], "bonds_at_the_saddle": "C–H 1.60 Å", "log10_prefactor": 13.6}, {"step": "Ni(acac)2* + H* → Ni(acac)* + Hacac*", "note": "Its top isn't a converged saddle, but is held where a learned potential's was.", "rev-vdW-DF2": [-1.57, 0.71, 4.4, 5.8, 6.7], "r²SCAN+rVV10": [-1.61, 1.01, 1.2, 3.1, 4.4], "optB88-vdW": [-1.23, 0.87, 2.7, 4.3, 5.5], "RPBE": [-1.19, 0.7, 4.5, 5.8, 6.8], "log10_prefactor": 12.0}, {"step": "Ni(acac)2* → Ni(acac)2(g)", "rev-vdW-DF2": [2.47, 2.47, -6.0, -1.5, 1.7], "r²SCAN+rVV10": [2.86, 2.86, -10.2, -4.9, -1.3], "optB88-vdW": [2.65, 2.65, -8.0, -3.1, 0.3], "RPBE": [0.01, 0.01, 13.0, 13.1, 13.1], "log10_prefactor": 20.2}], "SiH3Cl*": [{"step": "SiH3Cl* → SiH3Cl(g)", "rev-vdW-DF2": [0.35, 0.35, 11.6, 12.1, 12.4], "r²SCAN+rVV10": [0.37, 0.37, 11.5, 12.0, 12.3], "optB88-vdW": [0.41, 0.41, 11.0, 11.6, 11.9], "RPBE": [-0.18, 0.0, 13.0, 13.1, 13.1], "log10_prefactor": 15.2}, {"step": "SiH3Cl* → SiH2Cl* + H*", "values": "as above"}, {"step": "SiH3Cl* → SiH3* + Cl*", "rev-vdW-DF2": [-1.33, 6.8, 7.7, 8.3], "r²SCAN+rVV10": [-1.53, 0.44, 7.2, 8.0, 8.6], "optB88-vdW": [-1.3, 0.55, 6.1, 7.1, 7.8], "RPBE": [-1.27, 0.61, 5.5, 6.6, 7.4], "bonds_at_the_saddle": "Si–Cl 2.31 Å", "log10_prefactor": 11.9}], "acac*": [{"step": "acac* → CH3C(CH)O* + CH3CO*", "values": "as above"}, {"step": "acac* → CH3C(O)CHC(CH2)O* + H*", "rev-vdW-DF2": [-0.23, 0.78, 5.7, 6.9, 7.7], "r²SCAN+rVV10": [-0.35, 0.81, 5.3, 6.6, 7.4], "optB88-vdW": [-0.24, 0.78, 5.7, 6.9, 7.7], "RPBE": [-0.14, 0.84, 5.0, 6.3, 7.2], "bonds_at_the_saddle": "C–H 1.50 Å", "log10_prefactor": 13.7}]}, "the_precursor_alone": {"about": "One dose and purge of the precursor on the clean face at 400 °C, in rev-vdW-DF2's simulation.", "gases_given_off_less_taken_up_per_nm2": {"H2(g)": 3.7, "Ni(acac)2(g)": -1.1, "CH3CCH(g)": 0.14, "CO(g)": 0.064, "C2H2(g)": 0.034, "CH2CCHCCH(g)": 0.0064}, "left_on_each_nm2": {"O*": 4.2, "Si*": 2.6, "Ni*": 1.3, "CHCCH*": 1.1, "CH2CCHCCH*": 0.74, "CH2CCC*": 0.7}, "one_of_its_routes": "Ni(acac)2(g) → Ni* + 2 CH2CCHCCH* + 3 H2(g) + 4 O*", "steps": [{"step": "Ni(acac)2(g) → Ni(acac)2*", "values": "as above"}, {"step": "Ni(acac)2* → Ni(acac)* + acac*", "values": "as above"}, {"step": "Ni(acac)* → Ni* + acac*", "values": "as above"}, {"step": "acac* → CH3C(O)CHC(CH2)O* + H*", "times": "2", "values": "as above"}, {"step": "CH3C(O)CHC(CH2)O* → CH3CCHC(CH2)O* + O*", "times": "2", "rev-vdW-DF2": [-0.69, 0.74, 5.6, 7.0, 7.9], "r²SCAN+rVV10": [-0.77, 0.78, 5.2, 6.6, 7.6], "optB88-vdW": [-0.7, 0.73, 5.7, 7.0, 8.0], "RPBE": [-0.58, 0.93, 3.7, 5.4, 6.6], "bonds_at_the_saddle": "C–O 1.95 Å", "log10_prefactor": 13.5}, {"step": "CH3CCHC(CH2)O* → CH3CCHCCH2* + O*", "times": "2", "rev-vdW-DF2": [-1.31, 1.13, 2.2, 4.2, 5.7], "r²SCAN+rVV10": [-1.45, 1.21, 1.4, 3.5, 5.1], "optB88-vdW": [-1.34, 1.05, 3.1, 5.0, 6.3], "RPBE": [-1.36, 0.94, 4.2, 5.9, 7.1], "bonds_at_the_saddle": "C–O 2.30 Å", "log10_prefactor": 14.2}, {"step": "CH3CCHCCH2* → CH2CCHCCH2* + H*", "times": "2", "rev-vdW-DF2": [-0.06, 1.06, 2.8, 4.5, 5.7], "r²SCAN+rVV10": [-0.21, 1.08, 2.5, 4.3, 5.6], "optB88-vdW": [-0.03, 1.07, 2.7, 4.4, 5.7], "RPBE": [0.04, 1.22, 1.2, 3.2, 4.6], "bonds_at_the_saddle": "C–H 1.62 Å", "log10_prefactor": 13.9}, {"step": "CH2CCHCCH2* → CH2CCHCCH* + H*", "times": "2", "rev-vdW-DF2": [-0.17, 1.27, 0.5, 2.7, 4.2], "r²SCAN+rVV10": [-0.23, 1.29, 0.3, 2.5, 4.0], "optB88-vdW": [-0.24, 1.28, 0.3, 2.5, 4.1], "RPBE": [-0.19, 1.38, -0.7, 1.7, 3.4], "bonds_at_the_saddle": "C–H 1.66 Å", "log10_prefactor": 13.8}, {"step": "2 H* → H2*", "times": "3", "values": "as above"}, {"step": "H2* → H2(g)", "times": "3", "values": "as above"}]}, "by_thermodynamics": {"about": "Each reactant's most favourable overall reaction by itself or with the film, whatever its rate, among the calculated solids and this network's gases, by rev-vdW-DF2's free energy at 300 °C.", "Ni(acac)2": {"reaction": "25 NiSi(s) + Ni(acac)2(g) → 13 Ni2Si(s) + 2 SiO2(s) + 10 SiC(s) + 7 H2(g)", "electronic energy, and free energy at 200, 300 and 400 °C with each gas at 1 bar, in eV": {"rev-vdW-DF2": [-10.33, -14.33, -14.87, -15.39], "r²SCAN+rVV10": [-12.26, -16.26, -16.8, -17.32], "optB88-vdW": [-11.49, -15.49, -16.03, -16.55], "RPBE": [-6.59, -10.59, -11.13, -11.65]}, "agreement": "The functionals agree on the sign at 300 °C, where they differ by up to 5.67 eV, or 39% of its mean size."}, "SiH3Cl": {"reaction": "3/4 NiSi(s) + SiH3Cl(g) → 3/4 NiSi2(s) + 1/4 SiCl4(g) + 3/2 H2(g)", "electronic energy, and free energy at 200, 300 and 400 °C with each gas at 1 bar, in eV": {"rev-vdW-DF2": [-0.2, -0.54, -0.6, -0.66], "r²SCAN+rVV10": [-0.25, -0.59, -0.65, -0.71], "optB88-vdW": [-0.09, -0.43, -0.49, -0.55], "RPBE": [-0.02, -0.36, -0.42]}}}, "decomposition_in_the_gas": {"method": "Single points in Gaussian bases in our DFT code, on PBE0-D3(BJ) structures, for the single steps that a search with the learned potential OrbMol-v2 found likeliest. Saddles have transition-state theory's rates, and bonds that break without one a ceiling, from rejoining at every collision. The rates are for 10 Pa of the vapour in 100 Pa of N2, and are forward ones alone, so less is lost where the products rejoin. Surfaces, chains and routes of several steps aren't counted, and can be far faster. Against 5 measured rates of silanes' and aluminium alkyls' eliminations at high pressure, the rates were off by a mean factor of 18.1 in ωB97M-V, 19.8 in PBE0-D3(BJ) and 86.0 in r²SCAN-D4. As free-energy barriers, in ωB97M-V, 8 differences between them of over 0.2 eV (0.68 on average) were 29% off, and 100% had the right sign. So ωB97M-V missed our pass mark (tenfold, with differences under 50% off and 85% right in sign). No transition metal's rate was checked, nor the slowing at low pressure. These rates aren't in the simulation.", "Ni(acac)2": {"fastest_at_400_°C": "Ni(acac)2 → Ni(acac)(CH3) + CH3C(O)CHCO", "doubts": ["Some of these results are doubtful; see the notes after them."], "log10 of a ceiling on the calculated channels' forward rate per second at 200, 300 and 400 °C": {"ωB97M-V": [-10.2, -6.0, -3.0], "PBE0-D3(BJ)": [-9.4, -5.3, -2.4], "r²SCAN-D4": [-10.0, -4.3, -0.3], "ωB97M(2)": [-12.4, -6.2, -1.9], "CCSD(T)": [-10.5, -4.7, -0.6]}, "notes_on_the_results": {"doubts": ["The fastest channel, Ni(acac)2 → Ni(acac)(CH3) + CH3C(O)CHCO, needs a change of spin, so its real rate may be lower by many powers of ten.", "ωB97M-V's barrier of Ni(acac)2 → Ni(acac)(CH3) + CH3C(O)CHCO is 31 kJ/mol above CCSD(T)'s 192 (both electronic), so the main value is unsure."]}}, "SiH3Cl": {"fastest_at_400_°C": "SiH3Cl → SiHCl + H2", "log10 of the calculated channels' forward rate per second at 200, 300 and 400 °C": {"ωB97M-V": [-16.1, -11.2, -7.7], "PBE0-D3(BJ)": [-14.9, -10.2, -6.9], "r²SCAN-D4": [-14.4, -9.8, -6.6], "ωB97M(2)": [-17.2, -12.1, -8.5], "CCSD(T)": [-16.5, -11.5, -8.0]}}}}, "simulated_growth": {"about": "Simulated every 25 °C. Growth is the metal's atoms a nm² in the last cycle, and counts from 0.15. It's unlimited, as in chemical vapour deposition, if it's over 30 or if a dose of the precursor by itself still deposits over a quarter as much after 200 to 1,900 s of it, on the shared steps, which lack any traps or routes that this cycle's add. That deposit may then still be changing, by tenfold or more. What one reactant deposits otherwise is named at about that share, and etching is a net loss of the metal. Such rates assume an endless supply of gas. Self-limited growth needn't be saturated, since the cycle may clear the residues that stop a reactant by itself. A window is where growth is self-limited, the metal's share of the deposit is within 9 at.% of the film's, the precursor doesn't go on depositing with its residues, and no foreign solid is named. One is named only if it's favoured at the end of every dose (in unlimited growth, of the precursor's), among the elements and the incomplete set of compounds, nearly all binary, that were calculated. The face also has to hold over one atom a nm² of each of its foreign elements, even if only in whole ligands, so a solid may be favoured within a window too. Of several, the one that gains most for each of its atoms is named, though another may be more stable. All four functionals put every checked deposition from a halide, a carbonyl or RuO4 too far uphill, by about half of its enthalpy's mean size, so a lack of growth, or etching, may be false even where they agree.", "doubt": "Any metal from the precursor by itself grows at this compound face's rates, though it would soon cover the face, so such growth may be false. The precursor's carbon has no sink in the model's main runs, so any that stays shuts the face, and limits the growth by assumption. A lack of deposition by the precursor alone, or a window's upper end, is therefore no sign that it's stable. In the other limit, if its carbon can also become graphite with no barrier, which may be too easy, the precursor alone still stops up to 650 °C in rev-vdW-DF2. Other residues, or fragments that don't reach bare C, can still shut the face, so that is no sign of stability either. Near or below the simulated amounts of O*, DFT's layers rebuild the face or react, so their saturation is unsure, and a real face may go on reacting.", "rev-vdW-DF2": {"outcomes": {"50 to 125 °C": "no growth of NiSi, with solid SiO2 favoured", "150 to 300 °C": "no growth of NiSi, with solid C favoured", "325 to 400 °C": "no growth of NiSi, with solid SiO2 favoured", "425 to 525 °C": "no growth of NiSi, with solid C favoured", "550 to 625 °C": "self-limited growth, off the film's composition, with solid C favoured", "650 °C": "self-limited growth, off the film's composition, with solid SiC favoured"}, "°C": [100, 150, 200, 250, 300, 350, 400], "Ni in a cycle": [0, 0, 0, 0, 0, 0, 0], "Si in a cycle": [0, 0, 0.017, 0, 0.0057, 0.0092, 0], "Ni from the precursor alone, with no sink for its carbon": [0, 0, 0, 0, 0, 0, 0], "Ni from the precursor alone, if its residues can form solids, and its carbon graphite, with no barrier": [0, 0, 0, 0, 0, 0, 0.0056], "still_changing_in_the_last_cycle": "375 to 450 °C", "C left in broken ligands by its first dose": [24, 17, 12, 12, 10, 10, 10], "at_400_°C_where_the_cycles_give_no_growth": {"left_on_each_nm2": {"Si*": 13, "O*": 6.6, "CH2CCC*": 1.6, "CHCCH*": 0.95}, "most_limiting_step": "None was confirmed. Making CHCCH* → CHC* + CH* ten times faster both ways raises the growth a few cycles later from 0.00096 to 0.007, the most of 31 tried that pile up no residue, but that gain fades. Over the last 20 of 200 more cycles the mean growth is 0.00052 with that haste, and 0.00075 without. No other step was followed so long."}}, "r²SCAN+rVV10": {"outcomes": {"50 to 175 °C": "no growth of NiSi, with solid SiO2 favoured", "200 to 350 °C": "no growth of NiSi, with solid C favoured", "375 to 475 °C": "no growth of NiSi, with solid SiC favoured", "500 °C": "no growth of NiSi, with solid SiO2 favoured", "525 °C": "no growth of NiSi, with solid C favoured", "550 °C": "no growth of NiSi, with solid SiC favoured", "575 to 600 °C": "no growth of NiSi, with solid C favoured", "625 to 650 °C": "self-limited growth, off the film's composition, with solid C favoured"}, "°C": [100, 150, 200, 250, 300, 350, 400], "Ni in a cycle": [0, 0, 0, 0, 0, 0, 0], "Si in a cycle": [0, 0, 0, 0.01, 0, 0, 0], "Ni from the precursor alone, with no sink for its carbon": [0, 0, 0, 0, 0, 0, 0], "Ni from the precursor alone, if its residues can form solids, and its carbon graphite, with no barrier": [0, 0, 0, 0, 0, 0, 0], "still_changing_in_the_last_cycle": "300 and 525 to 550 °C", "C left in broken ligands by its first dose": [25, 25, 15, 16, 17, 14, 12], "at_400_°C_where_the_cycles_give_no_growth": {"left_on_each_nm2": {"Si*": 13, "O*": 6.8, "CHCCH*": 1.3, "CH2CCC*": 1.3}, "most_limiting_step": "The face is still slowly filling with C, of which the doses remove less than they bring."}}, "optB88-vdW": {"outcomes": {"50 to 125 °C": "no growth of NiSi, with solid SiO2 favoured", "150 to 300 °C": "no growth of NiSi, with solid C favoured", "325 to 425 °C": "no growth of NiSi, with solid SiO2 favoured", "450 to 475 °C": "no growth of NiSi, with solid C favoured", "500 to 550 °C": "self-limited growth, off the film's composition, with solid C favoured", "575 to 625 °C": "self-limited growth, off the film's composition, with solid SiC favoured", "650 °C": "unlimited growth, off the film's composition, with solid C favoured; the precursor by itself deposits more if its residues can form Ni3C (which is unstable to its elements at 300 °C, and so stands for an impure film)"}, "°C": [100, 150, 200, 250, 300, 350, 400], "Ni in a cycle": [0, 0, 0, 0, 0, 0, 0], "Si in a cycle": [0, 0, 0.024, 0, 0, 0, 0], "Ni from the precursor alone, with no sink for its carbon": [0, 0, 0.0075, 0, 0.0056, 0, 0], "Ni from the precursor alone, if its residues can form solids, and its carbon graphite, with no barrier": [0, 0, 0.01, 0, 0.0055, 0, 0], "still_changing_in_the_last_cycle": "225, 325 and 475 °C", "C left in broken ligands by its first dose": [25, 15, 17, 16, 12, 11, 11], "at_400_°C_where_the_cycles_give_no_growth": {"left_on_each_nm2": {"Si*": 13, "O*": 7.2, "CH2CCC*": 1.8, "CHCCH*": 0.56}, "most_limiting_step": "None was confirmed. Making CHCCH* → CHC* + CH* ten times faster both ways raises the growth a few cycles later from 0.0021 to 0.0074, the most of 29 tried that pile up no residue, but that gain fades. Over the last 20 of 200 more cycles the mean growth is 0.0015 with that haste, and 0.0018 without. No other step was followed so long."}}, "RPBE": {"outcomes": {"50 to 650 °C": "no growth of NiSi"}, "°C": [100, 150, 200, 250, 300, 350, 400], "Ni in a cycle": [0, 0, 0, 0, 0, 0, 0], "Si in a cycle": [0, 0, 0, 0, 0, 0, 0.0061], "Ni from the precursor alone, with no sink for its carbon": [0, 0, 0, 0, 0, 0, 0], "Ni from the precursor alone, if its residues can form solids, and its carbon graphite, with no barrier": [0, 0, 0, 0, 0, 0, 0], "still_changing_in_the_last_cycle": "500 to 525 and 625 to 650 °C", "C left in broken ligands by its first dose": [0, 0, 0, 0, 0, 0, 0], "at_400_°C_where_the_cycles_give_no_growth": {"left_on_each_nm2": {"Si*": 2.6, "Ni*": 1.6}, "most_limiting_step": "None was confirmed. Making SiH3Cl* → SiH2Cl* + H* ten times faster both ways raises the growth a few cycles later from 0.0048 to 0.045, the most of 9 tried that pile up no residue, but that gain fades. Over the last 20 of 200 more cycles the mean growth is 0.00013 with that haste, and 0.0037 without. No other step was followed so long."}}, "rev-vdW-DF2, if every adsorbate crowds every other": {"50 to 150 °C": "no growth of NiSi, with solid SiO2 favoured", "175 to 275 °C": "no growth of NiSi, with solid C favoured", "300 to 450 °C": "no growth of NiSi, with solid SiO2 favoured", "475 to 500 °C": "self-limited growth, with solid C favoured", "525 °C": "self-limited growth, with solid SiO2 favoured", "550 °C": "self-limited growth; the precursor by itself deposits more if its residues can form Ni3C (which is unstable to its elements at 300 °C, and so stands for an impure film)", "575 to 625 °C": "unlimited growth, with solid C favoured; the precursor by itself deposits more if its residues can form Ni3C (which is unstable to its elements at 300 °C, and so stands for an impure film)", "650 °C": "self-limited growth; a dose converts or removes nearly all of the main solid within reach, so the amounts may depend on that assumed depth; the precursor by itself deposits more if its residues can form Ni3C (which is unstable to its elements at 300 °C, and so stands for an impure film)"}, "rev-vdW-DF2, if a metal atom can join or leave the film with one halogen, as at a kink": {"50 to 125 °C": "no growth of NiSi, with solid SiO2 favoured", "150 to 300 °C": "no growth of NiSi, with solid C favoured", "325 to 400 °C": "no growth of NiSi, with solid SiO2 favoured", "425 to 525 °C": "no growth of NiSi, with solid C favoured", "550 to 625 °C": "self-limited growth, off the film's composition, with solid C favoured", "650 °C": "self-limited growth, off the film's composition, with solid SiC favoured"}}, "one_simulated_cycle": {"about": "Cycle 32 of rev-vdW-DF2's simulation at 550 °C, on each nm². Only the largest amounts are given.", "doses": [{"dose": "Ni(acac)2", "gases_given_off_less_taken_up": {"CO(g)": 0.87, "H2(g)": 0.69, "Ni(acac)2(g)": -0.22, "C2H2(g)": 0.14, "CH3CCH(g)": 0.13, "CH2CCHCCH(g)": 0.011}, "left_after_its_purge": {"Si*": 13, "CH2CCC*": 2.8, "C2*": 1.4, "C*": 0.13, "CHCCH*": 0.089}, "change_in_solids": {"NiSi2(s)": 0.19, "NiSi(s)": 0.025}}, {"dose": "SiH3Cl", "gases_given_off_less_taken_up": {"H2(g)": 1.4, "SiH3Cl(g)": -0.87, "SiCl2(g)": 0.43, "C2H2(g)": 0.28, "HCl(g)": 0.0057}, "left_after_its_purge": {"Si*": 13, "CH2CCC*": 2.5, "C2*": 1.9, "C*": 0.15}, "change_in_solids": {"NiSi2(s)": 0.027, "NiSi(s)": -0.025}}]}, "simulated_window_up_to_400_°C": {"rev-vdW-DF2": "none", "r²SCAN+rVV10": "none", "optB88-vdW": "none", "RPBE": "none", "agreement": "No functional has one.", "rev-vdW-DF2, if every adsorbate crowds every other": "none", "rev-vdW-DF2, if a metal atom can join or leave the film with one halogen, as at a kink": "none"}}